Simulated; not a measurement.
{"formula": "SrNiSn", "space_group": "P4/nmm", "property": "plasma frequency and Fermi velocity", "method": {"name": "r²SCAN", "program": "The DFT code and BoltzTraP2 26.3.1", "known_error": "In our tests on 28 metals, its plasma frequencies missed the measured ones by 13% in the median and were mostly too high, most of all in the magnets Fe and FeSn, at 1.7 and 2.6 times the measured."}, "notes": ["BoltzTraP2 interpolated the bands from 320 irreducible k-points. The sums over the Fermi surface are at 300 K, without spin–orbit coupling. The plasma frequency is Drude's, unscreened. All electrons are taken to have one mean free path λ, which isn't calculated. Correlations that make electrons heavier are left out."], "values": {"plasma_frequency_eV": 3.67, "rms_fermi_velocity_1e5_m_per_s": 3.94, "resistivity_times_mean_free_path_1e-16_ohm_m2": 15.1, "lowest_plasma_frequency_eV": 2.19, "highest_plasma_frequency_eV": 4.23, "resistivity_times_mean_free_path_along_best_axis_1e-16_ohm_m2": 11.4, "resistivity_times_mean_free_path_along_worst_axis_1e-16_ohm_m2": 41.5}, "structure": {"origin_choice": 2, "cell": {"a": 4.569, "c": 7.207}, "sites": [["Sr", "2c", 0.25, 0.25, 0.3141], ["Ni", "2a", 0.75, 0.25, 0], ["Sn", "2c", 0.25, 0.25, 0.8275]], "relaxed_in": "r²SCAN", "starting_structure": "a calculated one from the Alexandria database"}, "ground_state": {"method": "r²SCAN", "program": "dft", "energy_above_hull_meV_per_atom": 90, "magnetic_order": "none"}, "notes_on_the_results": {"notes": ["The plasma frequency is 4.23 eV in the ab plane and 2.19 along c, with a root mean square of 3.67. On their own k-mesh, these sums have 0.84 states per eV and atom at the Fermi level.", "The resistivity times λ is 11.4 × 10⁻¹⁶ Ω m² in the ab plane and 41.5 along c, with a harmonic mean of 15.1.", "The remaining notes are on the crystal's structure and ground state.", "Another structure of this formula, one from OQMD in space group P2_1/c, lies 50 meV per atom below the crystal."]}, "run_times": {"this_property": ["r²SCAN single point with band energies, 2 runs (6 atoms, 294 k-points): 16 s (bands at 60 k-points) and 17 s (bands at 144 k-points) on 4 vCPUs (Intel Xeon).", "r²SCAN single point with band energies, 3 runs (6 atoms, 294 k-points, bands at 320 k-points): 7 to 10 s each on 16 vCPUs (AMD EPYC), summing to 25 s.", "BoltzTraP2, band interpolation and Boltzmann transport, 3 runs (6 atoms, 4 bands): from 3 s (60 irreducible k-points) to 4 s (320 irreducible k-points) on 4 vCPUs (AMD EPYC), summing to 11 s.", "Together these used 9.6 vCPU-minutes."]}}